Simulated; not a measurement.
{"formula": "Y3Ru2Sn", "space_group": "P4/mmm", "property": "Mössbauer parameters", "of": {"nucleus": "119Sn"}, "method": {"name": "r²SCAN", "program": "dft", "known_error": "In our tests its isomer shifts missed 27 measured ones by 0.12 mm/s on average, and its splittings were typically a quarter off, and too large for tin(II)."}, "notes": ["The parameters are for atoms at rest. Velocities are for the γ ray of 23.87 keV. The splitting has the sign of eQVzz, for the excited level's tabulated quadrupole moment Q of −132 mb (Stone, IAEA, INDC(NDS)-0833, 2021).", "The isomer shift is against CaSnO₃ or SnO₂, from the density at the nucleus by a straight line that is fitted to the measured shifts of 27 sites. How well it ranks similar crystals hasn't been tested.", "Spin–orbit coupling is left out, which can move the gradients at and beside Sn. In our tests it moved some heavy elements' by next to nothing, and Bi's in Bi₂Se₃ by over half."], "values": {"sites": {"Sn": {"isomer_shift_mm_per_s": 2.04, "quadrupole_splitting_mm_per_s": 0.57, "Vzz_1e21_V_per_m2": -6.88, "asymmetry": 0, "Vzz_axis": "along c"}}}, "structure": {"cell": {"a": 3.496, "c": 10.729}, "sites": [["Y", "1a", 0, 0, 0], ["Y", "2g", 0, 0, 0.3043], ["Ru", "2h", 0.5, 0.5, 0.1587], ["Sn", "1d", 0.5, 0.5, 0.5]], "relaxed_in": "r²SCAN", "starting_structure": "a calculated one from the Alexandria database"}, "ground_state": {"method": "r²SCAN", "program": "dft", "energy_above_hull_meV_per_atom": 87, "magnetic_order": "none"}, "notes_on_the_results": {"notes": ["By Löwdin's projections, Sn's valence shell holds 1.40 s and 2.93 p electrons, of which the p orbital along the axis of Vzz holds 1.06 electrons, and the two across it 0.94 each on average. These counts move charge from anions to cations, so they compare only between sites with like neighbours, and to about 0.03 electron. In our tests an imbalance of under 0.2 electron followed the gradient poorly. In a few test crystals an s electron was worth about +3.6 mm/s of shift, and a p electron −0.4."]}, "run_times": {"this_property": ["r²SCAN single point with electric field gradients (6 atoms, 2,890 k-points): 9 s on 16 vCPUs (AMD EPYC).", "r²SCAN single point with electric field gradients (6 atoms, 1,352 k-points): 24 s on 4 vCPUs (AMD EPYC).", "r²SCAN single point (6 atoms, 726 k-points): 21 s on 4 vCPUs (AMD EPYC).", "Together these used 5.4 vCPU-minutes."]}}